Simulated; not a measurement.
{"formula": "Y2HfZn6", "space_group": "P6/mmm", "property": "optical response and colour of a metal", "method": {"name": "r²SCAN", "program": "dft", "known_error": "In our tests on 21 metals, its reflectance near 633 nm missed the measured one by 4 percentage points in the median, but by 19 to 28 in copper, TiN and AuAl₂, and in an earlier test by 38 in VN."}, "notes": ["The spectrum is that of independent particles, without local fields or spin–orbit coupling. The free electrons' damping isn't calculated, but taken as 0.1 eV. The transitions between bands are smeared by 0.1 eV, and their lifetimes, which would smooth peaks and dips, are left out.", "A reflectance is a flat surface's at normal incidence, and the colour is that of its mirror reflection in daylight. They and ε are means over polarisations. The film is free-standing and has that mean ε, and the sunlight is AM1.5G. The sphere is far smaller than the wavelength, and a value for a range is a mean over photon energy. The dip is the lowest clear local minimum from 390 to 750 nm, and its place is only rough.", "These are the figures of the magnetic order that is given, and can change much with that order. The plasma energy and colour can be far off if the moments are false.", "The lowest plasmon is taken as the first energy at which ε₁ rises through zero with an ε₂ under 2, or under 5 if that zero is sharp. The strongest peak of energy loss can lie far higher. Over 8 eV ε₁ often grazes zero, so the plasmon can be many eV wide, and another zero could have counted. Its energy hasn't been tested against measurement."], "caution": "The crystal's structure or ground state is in some doubt; see the notes after the results.", "values": {"unscreened_plasma_energy_of_free_electrons_eV": 4.47, "least_unscreened_plasma_energy_over_polarisations_eV": 3.6, "polarisation_of_plasmon_and_onset": "along c", "lowest_plasmon_eV": 14.16, "interband_onset_eV": null, "reflectance_percent": {"450 nm": 37, "550 nm": 50, "633 nm": 58, "650 nm": 59}, "permittivity_at_633_nm": {"ε1": -6.6, "ε2": 13}, "dip_in_reflectance": {"wavelength_nm": 420, "reflectance_percent": 34}, "interband_ε2": {"0.5 eV": 65, "0.75 eV": 34, "1 eV": 20, "1.25 eV": 23, "1.5 eV": 23, "2 eV": 12, "3 eV": 6.9, "5 eV": 10}, "plasmonic_quality_−ε1/ε2_at_633_nm": 0.49, "colour_CIELAB": {"L*": 76, "a*": 2, "b*": 15, "C*": 15}, "sunlight_absorbed_by_an_opaque_piece_percent": 42, "daylight_through_a_10_nm_film_percent": 40, "width_of_hyperbolic_range_eV": 0.0, "absorption_of_a_small_sphere_in_water_um2_per_um3": {"400 to 700 nm": 24, "700 to 1350 nm": 6.2}, "mean_interband_ε2_from_800_to_2500_nm": 29}, "structure": {"cell": {"a": 7.573, "c": 3.372}, "sites": [["Y", "2c", "1/3", "2/3", 0], ["Hf", "1a", 0, 0, 0], ["Zn", "6k", 0.3267, 0, 0.5]], "relaxed_in": "r²SCAN", "starting_structure": "a calculated one from the Alexandria database"}, "ground_state": {"method": "r²SCAN", "program": "dft", "energy_above_hull_meV_per_atom": 42, "magnetic_order": "ferromagnetic"}, "notes_on_the_results": {"notes": ["The free electrons' plasma energy is 4.47 eV (3.6 across c and 5.8 along c). The plasmon is given for light polarised along c, where the crystal conducts best. That polarisation's ε₁ first rises through zero at 3.39 eV, but with an ε₂ of 6.0 that is too damped to count as a plasmon. The lowest zero that is sharp, or has little loss, is the plasmon at 14.16 eV.", "Up to 8 eV, the mean ε₂ of the transitions between bands has a local peak of 14 at 4.5 eV. For light polarised along c, the ε₂ of the transitions between bands is already over 1 at 0.3 eV, the lowest energy that is looked at, so no onset is given. A clear window, in which it stays under 1 just above the plasmon, is looked for only where the plasmon lies under 5 eV.", "At 633 nm, by axis, ε is −4.7 + 11i across c and −10 + 19i along c. Depending on the polarisation, it reflects 54% across c and 65% along c, a contrast of 11 points.", "The absorption of a small sphere of it in water has no strong, clear peak between 0.5 and 5 eV, but rises to 55 μm² per μm³ by 5 eV. The sphere's plasmon needs ε₁ near −3.5 and a small ε₂.", "From 2.44 eV to 3.39 eV, ε₁ is negative for one polarisation and positive for another, and that is the widest of several such stretches. But to count as hyperbolic it has to be larger in size than ε₂ in both, and no such range is 0.05 eV wide. Within that stretch it comes nearest at 2.78 eV, where ε is 3.1 + 6.5i across c and −3.7 + 7.9i along c.", "The remaining notes are on the crystal's structure and ground state.", "DFT often gives a metal weak moments that the real one lacks, so this one's may not be real."]}, "run_times": {"this_property": ["r²SCAN single point with independent-particle optics (9 atoms, 720 k-points, 128 bands, k·p interpolation between the k-points, spin-polarised): 2.7 min on 4 vCPUs (AMD EPYC)."]}}